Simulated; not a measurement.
{"subject": "4H-SiC with Zn on 2.78% of the C sites (1.3×10²¹ cm⁻³)", "series": ["Dopants on 2.78% of the C sites of 4H-SiC (1.3×10²¹ cm⁻³)", "Zn on C in 4H-SiC"], "host": {"name": "4H-SiC", "space_group": "P6_3mc", "conventional_vectors_ang": {"a": [1.539, -2.665, 0.0], "b": [-3.078, 0.0, 0.0], "c": [0.0, 0.0, -10.077]}, "about": "Its lattice was relaxed beforehand in our DFT code, with r²SCAN.", "conduction_edge_at": "M", "valence_edge_at": "Γ"}, "cell": {"about": "One neutral dopant in a periodic cell with the undoped lattice, so the dopants form an ordered array, all of them substitutional, with no pairs, clusters or compensating defects. It doesn't show whether so much can be dissolved, or how much of it would be active in a real sample. In particular, one neutral dopant can't form a negative DX centre by taking another's electron.", "formula": "Si36C35Zn", "nearest_dopants_apart_ang": 9.2, "vectors_ang": [[9.233, 0.0, 0.0], [-4.617, 7.996, 0.0], [0.0, 0.0, 10.077]]}, "structure": {"method": "r²SCAN in VASP 6.6.1 (our patched build), on a k-mesh of 3×3×3, through Γ, with our own optimiser. PBEsol first relaxed 12 starts with no symmetry in a cell of 72 atoms: the dopant on each of the 2 distinct sites, and on the best one or two, with its neighbours moved out or in, with a bond broken in either of two ways, and shaken. r²SCAN then relaxed the lowest few there, each with the symmetry that it nearly had, and the best once more with no symmetry and a bond stretched. A form with less symmetry is taken only if it's lower by about 0.03 eV. In r²SCAN, a dopant whose valence differs from the replaced atom's began with a moment, and unless one is given lost it, or was lower without it. A hybrid's own relaxation, which wasn't run, might trap a carrier that this leaves free.", "site": "C 2b, beside 4 Si (hexagonal)", "point_group": "3m", "keeps_the_site's_symmetry": true, "dopant's_move_ang": 0.08, "bonds_ang": ["Si 2.117", "Si 2.161", "Si 2.161", "Si 2.161"], "the_replaced_atom's_bonds_ang": ["Si 1.883", "Si 1.883", "Si 1.883", "Si 1.895"], "atoms_near_the_dopant_ang": ["Zn 0.000 0.000 0.000", "Si 0.000 0.000 -2.117", "Si 1.725 0.996 0.838", "Si -1.725 0.996 0.838", "Si 0.000 -1.992 0.838", "C -1.550 2.689 0.076", "C 1.554 -2.687 0.076", "C 3.104 -0.002 0.076", "C 1.550 2.689 0.076", "C -3.104 -0.002 0.076", "C -1.554 -2.687 0.076", "C 1.587 0.916 -2.540", "C -1.587 0.916 -2.540", "C 0.000 -1.832 -2.540", "C 1.575 0.909 2.678", "C -1.575 0.909 2.678", "C 0.000 -1.819 2.678", "Si -1.543 2.652 -1.827", "Si 1.526 -2.662 -1.827", "Si 3.068 0.010 -1.827", "Si 1.543 2.652 -1.827", "Si -3.069 0.010 -1.827", "Si -1.526 -2.662 -1.827", "Si 0.000 3.554 0.706", "Si 3.078 -1.777 0.706", "Si -3.078 -1.777 0.706", "Si 1.548 -0.894 3.236", "Si 0.000 1.788 3.236", "Si -1.548 -0.894 3.236"], "other_forms": [{"energy_over_it_eV": 0.04, "site": "C 2a, beside 4 Si (quasi-cubic)", "point_group": "3m", "keeps_the_site's_symmetry": true, "dopant's_move_ang": 0.07, "bonds_ang": ["Si 2.115", "Si 2.151", "Si 2.151", "Si 2.151"], "moment_bohr_magnetons": 0.2}], "notes": ["Another site or form lies close, and the other methods might prefer it."]}, "lattice_strain": {"method": "r²SCAN in VASP 6.6.1 (our patched build): the doped cell's stress, less the undoped cell's and corrected for the plane waves' cutoff and the forces left on its atoms, over the host's stiffness. This is the strain that would free the cell, to first order, averaged over the dopant's orientations. It includes the free carriers' own effect. The bands below are at the undoped lattice, and the gap's further change is the undoped host's under this strain, in r²SCAN.", "known_error": "Against measured lattices, for 17 dopants in Si, Ge, diamond, GaAs, GaSb and two oxides, the median error in the strain over the dopants' density was 0.25 Å³, or 9%, with every sign right, which passed our check. In those oxides, Nb's in SrTiO₃ was 1% too large, and Sn's in In₂O₃ 37% too small. It has no layered host.", "mean_linear_strain_percent": 0.679, "by_axis_percent": {"across c": 0.473, "along c": 1.092}, "linear_strain_over_the_dopants'_density_ang3": 5.05, "gap's_further_change_eV": -0.048}, "bands": {"method": "Each method is a self-consistent run in VASP 6.6.1 (our patched build) on the structure above, with a Gaussian smearing of 0.08 eV and no spin–orbit coupling. Our own script unfolds its orbitals by projecting them on the host's Bloch states. A doped cell's band edge is where most of the weight of the host's edge state has gone, so the dopant's own states may lie in the gap beyond it. Where the dopant splits degenerate states, an edge or valley is the mean of those that fold onto one k-point of the cell. Changes are from the same cell with no dopant, and an edge's own shift is against the mean potential at the cores of the host's atoms beyond the dopant's neighbours. A share on an atom is that of the weight within all the atoms' spheres. Carriers count as free where over half of their orbital (or 35%, if that gives a whole number of them) lies on the host's few states nearest the edge, or nearly all on its nearest dozen, and the edge itself holds some. Two filled orbitals that share one such state evenly count as one. The plane waves reach 430 eV, with the PAW files C_GW, Si_GW and Zn_GW. Levels are from the doped cell's valence edge, and their ranges are over the k-points that were run. The dopant's own are the states with over a quarter of their weight on it, within the energies that were looked at.", "known_error": "Which of a dopant's carriers are bound, and its own levels, weren't checked against measurements, and one dopant in a cell can't be a mixture of charge states. Mo on 6.25% of In₂O₃'s In sites has no free electrons here in HSE06, though measured Mo-doped films have 2 to 5×10²⁰ cm⁻³. In our tests on F in ZnO and Al in Si, a cutoff of 620 eV with finer grids moved the meta-GGAs' change of gap, Fermi level and mass by at most 1%. For Al in 54 atoms of Si, a finer k-mesh moved HSE06's by 3%, 1% and under 1%. The array's shape matters. For 147 dopants in two shapes of cell, scaled to one concentration, r²SCAN's change of gap differed by a median of 0.012 eV (28% of it), and for one in ten by over 0.04 eV, or more than its own size.", "HSE06, a screened hybrid": {"k_mesh": "2×2×2, shifted off Γ", "spin": "It was started with a moment, and the array's moments are all parallel. An edge's level is the two spins' mean.", "outcome": "It gives no free carriers.", "moment_bohr_magnetons": {"cell": 1.99, "in_the_dopant's_sphere": 0.38, "in_its_neighbours'": 0.45}, "undoped_gap_eV": 3.137, "gap_change_eV": 0.221, "conduction_edge": {"shift_eV": 0.057, "weight_kept_percent": 92, "on_the_dopant_percent": 4.4, "minority_spin_over_majority_eV": 0.043}, "valence_edge": {"shift_eV": -0.164, "weight_kept_percent": 78, "on_the_dopant_percent": 0.6, "split_in_the_majority_spin_between": [{"shift_eV": -0.18, "weight_percent": 78}, {"shift_eV": 1.708, "weight_percent": 15}], "minority_spin_over_majority_eV": 0.032}, "gap_between_the_cell's_filled_and_empty_bands_at_the_k_points_run_eV": 0.263, "valence_band_at_the_level_that_one_hole_for_each_dopant_would_reach": {"slope_over_the_undoped_band's": 0.93, "at_each_pair_of_k_points": [0.92, 0.93], "with_only_the_seven_nearest_put_down_to_the_array": 0.92, "with_the_array's_own_slowing": 0.71, "weight_kept_percent": 77, "on_the_dopant_percent": 0.3, "on_the_replaced_atom_when_undoped_percent": 2.1}, "impurity_bands_in_the_gap": [{"spin": "majority", "range_at_its_few_k_points_eV": [0.64, 1.18], "on_the_dopant_percent": 29, "on_its_neighbours_percent": 32, "can_hold_electrons": 1}, {"spin": "minority", "range_at_its_few_k_points_eV": [1.36, 1.53], "on_the_dopant_percent": 28, "on_its_neighbours_percent": 31, "can_hold_electrons": 1}, {"spin": "majority", "range_at_its_few_k_points_eV": [1.26, 1.87], "on_the_dopant_percent": 27, "on_its_neighbours_percent": 29, "can_hold_electrons": 2}, {"spin": "minority", "range_at_its_few_k_points_eV": [2.14, 3.29], "on_the_dopant_percent": 29, "on_its_neighbours_percent": 34, "can_hold_electrons": 1}, {"spin": "minority", "range_at_its_few_k_points_eV": [2.97, 3.29], "on_the_dopant_percent": 26, "on_its_neighbours_percent": 31, "can_hold_electrons": 1}], "dopant's_own_levels": [{"shell": "p", "spin": "majority", "range_at_its_few_k_points_eV": [1.18, 1.27], "on_the_dopant_percent": 28}, {"shell": "p", "spin": "minority", "range_at_its_few_k_points_eV": [1.44, 1.53], "on_the_dopant_percent": 28}], "energies_looked_at_eV": [-1.1, 6.9], "notes": ["The cell's own gap is narrower than that between these edges, since other states lie between them.", "Its k-mesh is too coarse to give a wide band's mean level or filling, and may part one such band into several entries."]}, "r²SCAN, a meta-GGA": {"k_mesh": "6×6×6, shifted off Γ", "spin": "It was started with a moment, and lost it.", "outcome": "It gives no free carriers to the host's bands. The Fermi level lies in a partly filled band of the dopant's own making.", "undoped_gap_eV": 2.605, "gap_change_eV": 0.221, "conduction_edge": {"shift_eV": 0.07, "weight_kept_percent": 91, "on_the_dopant_percent": 4.9}, "valence_edge": {"shift_eV": -0.151, "weight_kept_percent": 81, "on_the_dopant_percent": 0.7, "split_between": [{"shift_eV": -0.152, "weight_percent": 81}, {"shift_eV": 2.042, "weight_percent": 12}]}, "valence_band_at_the_level_that_one_hole_for_each_dopant_would_reach": {"slope_over_the_undoped_band's": 0.92, "at_each_pair_of_k_points": [0.92, 0.93], "with_only_the_seven_nearest_put_down_to_the_array": 0.92, "with_the_array's_own_slowing": 0.7, "weight_kept_percent": 76, "on_the_dopant_percent": 0.4, "on_the_replaced_atom_when_undoped_percent": 2.1}, "impurity_bands_in_the_gap": [{"mean_eV": 1.22, "range_eV": [1.05, 1.3], "filled_percent": 100, "on_the_dopant_percent": 29, "on_its_neighbours_percent": 31, "can_hold_electrons": 2}, {"mean_eV": 1.51, "range_eV": [1.31, 2.19], "filled_percent": 81, "on_the_dopant_percent": 28, "on_its_neighbours_percent": 29, "can_hold_electrons": 2}, {"mean_eV": 1.89, "range_eV": [1.53, 2.19], "filled_percent": 24, "on_the_dopant_percent": 28, "on_its_neighbours_percent": 29, "can_hold_electrons": 2}], "dopant's_own_levels": [{"shell": "p", "lies": "in the gap", "mean_eV": 1.54, "range_eV": [1.05, 2.19], "filled_percent": 69, "on_the_dopant_percent": 29}], "energies_looked_at_eV": [-1.1, 6.3], "notes": ["It may also have a state with a moment, as another method does. Their energies weren't compared."]}, "TASK, a meta-GGA made for band gaps": {"k_mesh": "6×6×6, shifted off Γ", "spin": "It was started with a moment, and the array's moments are all parallel. An edge's level is the two spins' mean.", "outcome": "It gives no free carriers to the host's bands. The Fermi level lies in a partly filled band of the dopant's own making.", "moment_bohr_magnetons": {"in_the_dopant's_sphere": 0.04, "in_its_neighbours'": 0.05}, "undoped_gap_eV": 2.955, "gap_change_eV": 0.215, "conduction_edge": {"shift_eV": 0.06, "weight_kept_percent": 92, "on_the_dopant_percent": 5.0, "minority_spin_over_majority_eV": 0.006}, "valence_edge": {"shift_eV": -0.155, "weight_kept_percent": 81, "on_the_dopant_percent": 0.7, "split_in_the_majority_spin_between": [{"shift_eV": -0.156, "weight_percent": 81}, {"shift_eV": 2.187, "weight_percent": 12}], "minority_spin_over_majority_eV": 0.003}, "valence_band_at_the_level_that_one_hole_for_each_dopant_would_reach": {"slope_over_the_undoped_band's": 0.92, "at_each_pair_of_k_points": [0.92, 0.92], "with_only_the_seven_nearest_put_down_to_the_array": 0.92, "with_the_array's_own_slowing": 0.7, "weight_kept_percent": 76, "on_the_dopant_percent": 0.4, "on_the_replaced_atom_when_undoped_percent": 2.1}, "impurity_bands_in_the_gap": [{"spin": "majority", "mean_eV": 1.32, "range_eV": [1.15, 1.39], "filled_percent": 100, "on_the_dopant_percent": 31, "on_its_neighbours_percent": 30, "can_hold_electrons": 1}, {"spin": "minority", "mean_eV": 1.38, "range_eV": [1.26, 1.46], "filled_percent": 100, "on_the_dopant_percent": 30, "on_its_neighbours_percent": 30, "can_hold_electrons": 1}, {"spin": "majority", "mean_eV": 1.62, "range_eV": [1.4, 2.34], "filled_percent": 81, "on_the_dopant_percent": 29, "on_its_neighbours_percent": 29, "can_hold_electrons": 1}, {"spin": "minority", "mean_eV": 1.69, "range_eV": [1.43, 2.45], "filled_percent": 80, "on_the_dopant_percent": 30, "on_its_neighbours_percent": 30, "can_hold_electrons": 1}, {"spin": "majority", "mean_eV": 2.03, "range_eV": [1.64, 2.34], "filled_percent": 30, "on_the_dopant_percent": 29, "on_its_neighbours_percent": 29, "can_hold_electrons": 1}, {"spin": "minority", "mean_eV": 2.13, "range_eV": [1.75, 2.45], "filled_percent": 9, "on_the_dopant_percent": 29, "on_its_neighbours_percent": 29, "can_hold_electrons": 1}], "dopant's_own_levels": [{"shell": "p", "lies": "in the gap", "spin": "majority", "mean_eV": 1.65, "range_eV": [1.15, 2.34], "filled_percent": 71, "on_the_dopant_percent": 30}, {"shell": "p", "lies": "in the gap", "spin": "minority", "mean_eV": 1.73, "range_eV": [1.26, 2.45], "filled_percent": 64, "on_the_dopant_percent": 30}], "energies_looked_at_eV": [-1.1, 6.7]}, "LAK, a meta-GGA made for gaps and bonding": {"k_mesh": "6×6×6, shifted off Γ", "spin": "It was started with a moment, and the array's moments are all parallel. An edge's level is the two spins' mean.", "outcome": "It gives no free carriers.", "moment_bohr_magnetons": {"cell": 1.96, "in_the_dopant's_sphere": 0.41, "in_its_neighbours'": 0.44}, "undoped_gap_eV": 3.008, "gap_change_eV": 0.187, "conduction_edge": {"shift_eV": 0.03, "weight_kept_percent": 92, "on_the_dopant_percent": 4.6, "minority_spin_over_majority_eV": 0.051}, "valence_edge": {"shift_eV": -0.158, "weight_kept_percent": 78, "on_the_dopant_percent": 0.7, "split_in_the_majority_spin_between": [{"shift_eV": -0.174, "weight_percent": 78}, {"shift_eV": 1.657, "weight_percent": 15}], "minority_spin_over_majority_eV": 0.033}, "gap_between_the_cell's_filled_and_empty_bands_at_the_k_points_run_eV": 0.054, "valence_band_at_the_level_that_one_hole_for_each_dopant_would_reach": {"slope_over_the_undoped_band's": 0.92, "at_each_pair_of_k_points": [0.92, 0.92], "with_only_the_seven_nearest_put_down_to_the_array": 0.91, "with_the_array's_own_slowing": 0.7, "weight_kept_percent": 76, "on_the_dopant_percent": 0.4, "on_the_replaced_atom_when_undoped_percent": 2.1}, "impurity_bands_in_the_gap": [{"spin": "majority", "mean_eV": 0.97, "range_eV": [0.64, 1.26], "filled_percent": 100, "on_the_dopant_percent": 30, "on_its_neighbours_percent": 30, "can_hold_electrons": 1}, {"spin": "majority", "mean_eV": 1.44, "range_eV": [1.17, 1.81], "filled_percent": 99, "on_the_dopant_percent": 29, "on_its_neighbours_percent": 28, "can_hold_electrons": 2}, {"spin": "minority", "mean_eV": 1.5, "range_eV": [1.38, 1.54], "filled_percent": 100, "on_the_dopant_percent": 29, "on_its_neighbours_percent": 30, "can_hold_electrons": 1}, {"spin": "minority", "mean_eV": 2.21, "range_eV": [1.87, 2.92], "filled_percent": 2, "on_the_dopant_percent": 30, "on_its_neighbours_percent": 34, "can_hold_electrons": 1}, {"spin": "minority", "mean_eV": 2.63, "range_eV": [2.27, 2.92], "filled_percent": 0, "on_the_dopant_percent": 28, "on_its_neighbours_percent": 31, "can_hold_electrons": 1}], "dopant's_own_levels": [{"shell": "p", "lies": "in the gap", "spin": "majority", "mean_eV": 1.27, "range_eV": [0.64, 1.81], "filled_percent": 99, "on_the_dopant_percent": 29}, {"shell": "p", "lies": "in the gap", "spin": "minority", "mean_eV": 1.5, "range_eV": [1.38, 1.54], "filled_percent": 100, "on_the_dopant_percent": 29}, {"shell": "p", "lies": "in the gap", "spin": "minority", "mean_eV": 2.41, "range_eV": [1.87, 2.92], "filled_percent": 1, "on_the_dopant_percent": 29}], "energies_looked_at_eV": [-1.1, 6.7], "notes": ["The cell's own gap is narrower than that between these edges, since other states lie between them."]}}, "run_times": ["PBEsol relaxation of a doped cell in VASP, 12 runs (72 atoms): 176 to 534 s each on 8 vCPUs (AMD EPYC, Intel Xeon).", "r²SCAN relaxation of a doped cell in VASP, 4 runs (72 atoms): 699 to 6,611 s each on 32 vCPUs (AMD EPYC, Intel Xeon).", "r²SCAN bands of the doped cell in VASP, 2 runs (72 atoms): 545 to 1,247 s each on 32 vCPUs (AMD EPYC).", "r²SCAN stress of the doped cell in VASP (72 atoms): 2,777 s on 32 vCPUs (AMD EPYC).", "r²SCAN stress of the undoped cell in VASP (72 atoms): 927 s on 32 vCPUs (AMD EPYC).", "r²SCAN bands of the undoped cell in VASP (72 atoms): 351 s on 32 vCPUs (Intel Xeon).", "TASK bands of the doped cell in VASP (72 atoms): 1,690 s on 32 vCPUs (AMD EPYC).", "TASK bands of the undoped cell in VASP (72 atoms): 404 s on 32 vCPUs (AMD EPYC).", "LAK bands of the doped cell in VASP (72 atoms): 1,239 s on 32 vCPUs (AMD EPYC).", "LAK bands of the undoped cell in VASP (72 atoms): 518 s on 32 vCPUs (AMD EPYC).", "HSE06 bands of the doped cell in VASP (72 atoms): 2,261 s on 32 vCPUs (Intel Xeon).", "HSE06 bands of the undoped cell in VASP (72 atoms): 1,266 s on 32 vCPUs (AMD EPYC)."]}